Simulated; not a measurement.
{"formula": "MnIn5Br8", "space_group": "R3m", "property": "effective masses", "method": {"name": "r²SCAN+U+rVV10 without spin–orbit coupling or phonons, as the bare bands' conductivity masses, averaged over each edge's carriers at 300 K", "program": "The DFT code and BoltzTraP2 26.3.1"}, "notes": ["A carrier's mass is the harmonic mean over directions.", "The distance to the next band is the least at one k-point, among the states within 0.1 eV of the edge.", "A density-of-states mass is that of one band with both spins which would hold as many carriers.", "Spin–orbit coupling on its heavy atoms can change the masses markedly.", "The moments are held in their order, which a real crystal may have lost at 300 K. Another order, even of nearly the same energy, can halve or double a heavy mass.", "These masses can depend strongly on the U, and with the same U two codes differed by a quarter in one of our tests. Real carriers in such a crystal may hop as small polarons, which are left out.", "Coordinates of k are in the reciprocal axes of the conventional cell.", "The remaining notes are on the crystal's structure and ground state.", "In our tests on five chlorides and bromides, the gap in r²SCAN with a U was up to 1.5 eV too narrow.", "r²SCAN+U+rVV10 can choose the wrong magnetic order, or give one to a crystal that really has none."], "caution": "Some of these results are doubtful; see the notes after them.", "values": {"electron_mass_mₑ": 0.69, "electron_masses_by_direction_mₑ": {"in the ab plane": 0.56, "along c": 1.2}, "electron_density_of_states_mass_mₑ": 0.41, "effective_density_of_conduction_states_at_300_K_per_cm3": 6.5e+18, "conduction_bottom_at": "Γ", "distance_to_the_next_conduction_band_of_its_spin_eV": 2.06, "distance_to_the_conduction_bottom_of_the_other_spin_eV": 1.91, "hole_mass_mₑ": 5.8, "hole_masses_by_direction_mₑ": {"in the ab plane": 4.9, "along c": 9.3}, "hole_density_of_states_mass_mₑ": 6.6, "effective_density_of_valence_states_at_300_K_per_cm3": 4.3e+20, "valence_top_at": "near k = (0, 0.4, 1.18)", "distance_to_the_next_valence_band_of_its_spin_eV": 0.29, "distance_to_the_valence_top_of_the_other_spin_eV": 0.19}, "structure": {"cell": {"a": 9.408, "c": 19.107}, "sites": [["Mn", "3a", 0, 0, 0], ["In", "3a", 0, 0, 0.2132], ["In", "3a", 0, 0, 0.6419], ["In", "9b", 0.1612, 0.8388, 0.4506], ["Br", "3a", 0, 0, 0.3552], ["Br", "3a", 0, 0, 0.8691], ["Br", "9b", 0.1733, 0.8267, 0.2197], ["Br", "9b", 0.1902, 0.8098, 0.7133]], "relaxed_in": "r²SCAN+U+rVV10 (U = 1.7 eV on Mn)", "starting_structure": "a calculated one from the Alexandria database"}, "ground_state": {"method": "r²SCAN+U+rVV10", "program": "dft", "energy_above_hull_meV_per_atom": 131, "magnetic_order": "ferromagnetic"}, "notes_on_the_results": {"notes": ["The gap of these bands, 0.28 eV, is well under HSE06's, 0.60, so their edges may be other states than the real ones, or have other shapes.", "The real crystal may be a metal, without these band edges.", "The remaining notes are on the crystal's structure and ground state.", "The crystal's relaxation moved far from the starting structure.", "The crystal's relaxation began in space group F-43m with 14 atoms in the primitive cell, and didn't keep that symmetry."], "on_the_method": {"known_error": "We have no test on magnets or on bands as narrow as its holes', whose masses depend strongly on the functional and the U, and whose real carriers often hop as small polarons."}}, "run_times": {"this_property": ["r²SCAN+U+rVV10 single point with band energies, 6 runs (14 atoms, 98 k-points, spin-polarised): from 14 s (bands at 1 k-point) to 3.5 min (bands at 320 k-points) on 16 vCPUs (Intel Xeon), summing to 8.5 min.", "BoltzTraP2, band interpolation and Boltzmann transport (14 atoms, 7 bands, 191 irreducible k-points): 4 s on 4 vCPUs (Intel Xeon).", "Together these used 2.3 vCPU-hours."]}}